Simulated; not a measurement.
{"formula": "KRhNpS3", "space_group": "Cmcm", "property": "altermagnetism and spin splitting", "method": {"name": "r²SCAN", "program": "dft", "known_error": "Its classing of a given order agreed with a second analysis for all 137 antiferromagnets in our tests, so it is as sure as the calculated order and structure."}, "notes": ["In the calculated order, spins are opposed in all of the Np–Np pairs at 3.96 Å and in none at 5.25 Å. The real crystal's pattern can be another.", "The values leave out spin–orbit coupling.", "The remaining notes are on the crystal's structure and ground state.", "A partly filled 5f shell has several states in r²SCAN, and a calculation can end in one that is up to 0.1 eV per atom above the lowest, with another gap and another ranking of the magnetic orders.", "The moments on neptunium are the spins alone, without the orbital moment, which opposes the spin and is usually as large or larger. The real moments on neptunium, and their order, may be quite different, or they may vanish.", "r²SCAN puts the filled 5f levels of neptunium too high and the empty ones too low, so the real gap may be much wider than r²SCAN's.", "The ground state's two gaps alone don't show whether spin–orbit coupling has inverted the bands.", "r²SCAN can choose the wrong magnetic order, or give one to a crystal that really has none."], "caution": "The crystal's structure or ground state is in some doubt; see the notes after the results.", "structure": {"cell": {"a": 3.964, "b": 13.706, "c": 10.508}, "sites": [["K", "4c", 0, 0.2652, 0.25], ["Rh", "4c", 0, 0.5458, 0.25], ["Np", "4a", 0, 0, 0], ["S", "4c", 0, 0.958, 0.25], ["S", "8f", 0, 0.3703, 0.5526]], "relaxed_in": "r²SCAN", "starting_structure": "a calculated one from the Open Quantum Materials Database"}, "values": {"is_altermagnet": false, "largest_spin_moment_within_a_sphere_μB": 3.07}, "ground_state": {"method": "r²SCAN", "program": "dft", "energy_above_hull_meV_per_atom": 122, "magnetic_order": "antiferromagnetic"}, "notes_on_the_results": {"notes": ["It isn't an altermagnet, since a translation takes one spin's atoms to the other's, which makes the two spins' bands the same at every k-point. None of the orders that were searched is one.", "The remaining notes are on the crystal's structure and ground state.", "In its magnetic order, a distortion shifts atoms by up to 0.01 Å, which is averaged out in the structure that is given."]}}